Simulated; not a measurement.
{"formula": "Ba2AsI", "space_group": "R-3m", "property": "refractive index and optical absorption", "method": {"name": "r²SCAN+rVV10 by independent particles, moved to HSE06's gap, without excitons, local fields, phonons or spin–orbit coupling", "program": "dft", "known_error": "In our tests on 54 crystals with direct gaps over 1.2 eV, it missed the refractive index measured below the gap by 3% on average, while Abbe numbers were about a quarter too high, and absorption near the edge was often only half the measured."}, "notes": ["If p, d or f levels of I form a band edge, spin–orbit coupling mixes them, which can brighten a weak or forbidden transition, though not one that parity forbids.", "The onsets share the error of HSE06's gap. In our tests on 150 semiconductors to which it gave 1 to 4 eV, HSE06 missed the measured gap by 0.3 eV on average, and was up to about 1 eV too narrow in ionic ones.", "Coordinates of k are in the reciprocal axes of the conventional cell.", "The remaining notes are on the crystal's structure and ground state.", "The gap in r²SCAN+rVV10 is typically 20 to 30% too narrow, by our tests."], "caution": "Some of these results are doubtful; see the notes after them.", "structure": {"cell": {"a": 4.811, "c": 24.691}, "sites": [["Ba", "6c", 0, 0, 0.2648], ["As", "3a", 0, 0, 0], ["I", "3b", 0, 0, 0.5]], "relaxed_in": "r²SCAN+rVV10", "starting_structure": "a calculated one, made by putting other elements into a structure from the Materials Project or the Crystallography Open Database and relaxing it with the learned potential PET-OMat"}, "values": {"refractive_index_at_long_wavelengths": 2.39, "electronic_permittivity": 5.69, "refractive_index_at_589_nm": 2.75, "refractive_index_at_589_nm_by_polarisation": {"across c": 2.76, "along c": 2.73}, "birefringence_at_long_wavelengths": 0.011, "birefringence_at_589_nm": 0.022, "abbe_number": null, "onset_of_direct_absorption_at_1_per_μm_eV": 1.83, "onset_above_band_gap_eV": 0.02, "onset_of_direct_absorption_at_10_per_μm_eV": 2.49, "direct_absorption_at_589_nm_per_μm": 6.0, "efficiency_of_an_ideal_solar_cell_0.5_μm_thick_by_direct_absorption_percent": 26.0}, "ground_state": {"method": "r²SCAN+rVV10", "program": "dft", "energy_above_hull_meV_per_atom": 0, "magnetic_order": "none"}, "notes_on_the_results": {"notes": ["Every transition is moved up by 0.42 eV, which makes the least direct gap 1.81 eV, as in HSE06. That is also its band gap.", "The transition across r²SCAN+rVV10's least direct gap, at the zone-boundary point k = (0, 0.5, 1), is weak: its Kane energy 2|p|²/m is 0.40 eV, as a mean over polarisations (0.61 across c and 0.00 along c). The first transition at that point whose mean Kane energy is 1 eV or more lies 3.00 eV higher.", "The polarisations' onsets lie close together: their spread, from where one reaches 1 per μm to where all do, is 0.08 eV.", "Up to 9 eV, the mean ε₂, smoothed by 0.1 eV, has peaks of 4.0 at 3.0 eV, 6.0 at 4.9 eV, 6.0 at 6.5 eV and 4.7 at 7.9 eV.", "Light of 589 nm lies above the direct gap, so the index there is the real part of a complex one, which we haven't tested and which can change fast with the wavelength. The mean index rises by 0.0287 from 656 to 486 nm, for an Abbe number of 60.8, which doesn't count, since the crystal absorbs at or near those wavelengths.", "Sunlight (AM1.5G) offers 19.4 mA/cm² above the band gap of 1.81 eV, of which a film 500 nm thick on a mirror, with no reflection at its front, absorbs 18.7. With only the radiative loss of a perfect absorber with that gap, a film's efficiency would be 26.0%.", "Spin–orbit coupling, which is left out, narrows the least direct gap by 0.05 eV, and may move the onsets by as much."]}, "run_times": {"this_property": ["HSE06 single point with band energies (4 atoms, 108 k-points, bands at 2 k-points): 9 s on 16 vCPUs (AMD EPYC).", "r²SCAN+rVV10 single point with independent-particle optics (4 atoms, 108 k-points, 65 bands, k·p interpolation between the k-points): 20 s on 4 vCPUs (AMD EPYC).", "r²SCAN+rVV10 single point with independent-particle optics (4 atoms, 108 k-points, 1 k-point for the optics, 18 empty bands): 11 s on 4 vCPUs (AMD EPYC).", "Together these used 4.5 vCPU-minutes."]}}